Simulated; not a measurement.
{"formula": "LaAgBiO", "space_group": "P4/nmm", "property": "electric field gradients and quadrupole couplings", "method": {"name": "r²SCAN", "program": "dft", "known_error": "In our tests on 74 crystals, 83 quadrupole couplings of various elements lay typically 10% from the measured ones, and within 25% four times in five, though small ones can be far off."}, "notes": ["The gradients are for atoms at rest. Vzz is the tensor's principal value of largest size. A coupling is the size of eQVzz/h, for the isotope's tabulated quadrupole moment Q (Stone, IAEA, INDC(NDS)-0833, 2021, and for Bi arXiv:2503.19488). The gradients are calculated with harder PAW data than usual, which can change the gradients at elements other than Bi by about a tenth.", "Spin–orbit coupling is left out, which can move the gradients at and beside Bi. In our tests it moved some heavy elements' by next to nothing, and Bi's in Bi₂Se₃ by over half."], "caution": "Some of these results are doubtful; see the notes after them.", "structure": {"origin_choice": 2, "cell": {"a": 4.136, "c": 10.993}, "sites": [["La", "2c", 0.25, 0.25, 0.3914], ["Ag", "2a", 0.75, 0.25, 0], ["Bi", "2c", 0.25, 0.25, 0.8093], ["O", "2b", 0.75, 0.25, 0.5]], "relaxed_in": "r²SCAN", "starting_structure": "a calculated one from the Alexandria database"}, "values": {"sites": {"La": {"Vzz_1e21_V_per_m2": 7.38, "asymmetry": 0.0, "isotope": "139La", "quadrupole_coupling_size_MHz": 36.8, "highest_NQR_line_MHz": 7.88}, "Ag": {"Vzz_1e21_V_per_m2": -0.9, "asymmetry": 0.0}, "Bi": {"Vzz_1e21_V_per_m2": -38.9, "asymmetry": 0.0, "Vzz_axis": "along c", "isotope": "209Bi", "quadrupole_coupling_size_MHz": 397, "highest_NQR_line_MHz": 66.1}, "O": {"Vzz_1e21_V_per_m2": 0.36, "asymmetry": 0.0, "isotope": "17O", "quadrupole_coupling_size_MHz": 0.221, "highest_NQR_line_MHz": 0.066}}}, "ground_state": {"method": "r²SCAN", "program": "dft", "energy_above_hull_meV_per_atom": 77, "magnetic_order": "none"}, "notes_on_the_results": {"notes": ["By Löwdin's projections, Bi's p orbital along the axis of Vzz holds 1.40 electrons, and the two across it 1.22 each on average. These counts move charge from anions to cations, so they compare only between sites with like neighbours, and to about 0.03 electron. In our tests an imbalance of under 0.2 electron followed the gradient poorly.", "At La, Ag and O, a coarser mesh of k-points may change the gradient by up to a quarter, or by 0.04 × 10²¹ V/m² where it is small."]}, "run_times": {"this_property": ["r²SCAN single point with electric field gradients (8 atoms, 2,000 k-points, 800 eV cutoff): 18 s on 16 vCPUs (AMD EPYC).", "r²SCAN single point with electric field gradients (8 atoms, 968 k-points, 800 eV cutoff): 75 s on 4 vCPUs (Intel Xeon).", "r²SCAN single point (8 atoms, 432 k-points): 22 s on 4 vCPUs (Intel Xeon).", "Together these used 11 vCPU-minutes."]}}